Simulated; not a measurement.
{"formula": "MgRuIrO6", "space_group": "P-31c", "property": "lattice thermal conductivity", "of": {"temperature_K": 300}, "method": {"name": "the phonons' Boltzmann equation with three-phonon, four-phonon and isotope scattering but none by electrons or spins, and wave-like tunnelling between branches, on forces from r²SCAN", "program": "The DFT code, phono3py 4.13 and FourPhonon 1.3, with our own scripts for the force constants", "known_error": "In our test on six metals, against the lattice's part in published calculations that have the electrons' scattering, three came within 15% and three were about 2 to 4 times too high, and four carbides and nitrides that we checked for their high values were 4 to 9 times too high."}, "notes": ["The conductivity is a mean over directions, for the perfect lattice as it is at 0 K, whether or not that survives to this temperature.", "The force constants were fitted to the forces in 72 randomly displaced supercells, without the long-range forces of Born charges, which need a gap.", "The forces are those of the ferrimagnetic state that was calculated, at 0 K. Heat that the spins carry is left out, and so is their scattering of phonons. That scattering would lower the lattice's part, above all where the spins are disordered.", "In r²SCAN the crystal has no gap, or one of under 0.1 eV. Heat that electrons carry, which is most of a good metal's, is left out, and so is their scattering of phonons. In our test, InAs, InSb and black phosphorus, whose calculated gaps are under 0.1 eV, came within 13% of their measured conductivities. Cu, TiC and θ-TaN came within 15% of the lattice's part in published calculations that have that scattering, but W was 4 times as high. Al was about 2 to 3.5 times as high as published even without it. TiN, HfN, TaC and NbC, which were checked for their high values, were 4 to 9 times as high as published lattice parts.", "The strongest bonds set the cubic forces' share, which says little of a loosely held atom.", "The carriers' medians are weighted by the heat that each mode carries, and that of the free path needn't be the product of the other two. These medians follow whichever modes still carry the heat, so more scattering can raise them.", "Branches are counted from the lowest at each wavevector.", "The phonons' mesh has 405 wavevectors, and a listed mode's share of the heat is that of all its equivalent wavevectors together. The modes nearest Γ also stand for the longer waves that the mesh misses, so their shares, and those of the lowest frequencies, depend on the mesh.", "Tunnelling between branches is in the conductivity, and is left out of the shares of the heat and of the medians.", "The crystal is taken as perfectly ordered, and any mixing of its elements on one kind of site, as in a solid solution, would usually lower the conductivity, and greatly if their masses differ widely.", "The heat capacity and the diffusivity too are the vibrations' alone.", "The supercells' electrons are smeared by 0.2 eV, which weakens any anomaly that comes from the Fermi surface.", "Wavevectors q are in the reciprocal axes of the conventional cell.", "The values leave out spin–orbit coupling.", "The remaining notes are on the crystal's structure and ground state.", "Without a U, r²SCAN can turn an insulating oxide or halide with moments into a metal.", "The magnetic orders were compared without spin–orbit coupling, which is strong on Ru and Ir, and can change which is lowest.", "r²SCAN can give a metal moments that are too large, or that the real one lacks, and can choose the wrong order."], "caution": "Some of these results are doubtful; see the notes after them.", "structure": {"cell": {"a": 4.981, "c": 8.495}, "sites": [["Mg", "2c", "1/3", "2/3", 0.25], ["Ru", "2b", 0, 0, 0], ["Ir", "2d", "2/3", "1/3", 0.25], ["O", "12i", 0.0098, 0.3357, 0.6234]], "relaxed_in": "r²SCAN", "starting_structure": "a calculated one from the Alexandria database"}, "values": {"conductivity_W_per_m_K": 20, "conductivity_by_axis_W_per_m_K": {"a": 20, "b": 20, "c": 20}, "isotopically_pure_conductivity_W_per_m_K": 20, "conductivity_in_100_nm_grains_W_per_m_K": 9.4, "conductivity_by_axis_within_one_100_nm_grain_W_per_m_K": {"a": 9.2, "b": 9.2, "c": 9.8}, "frequency_below_which_heat_is_carried_in_100_nm_grains_cm-1": {"50%": 105, "90%": 241}, "percent_of_heat_by_the_lowest_three_branches_in_100_nm_grains": 64, "lattice_thermal_diffusivity_mm2_per_s": 6.7, "isochoric_heat_capacity_MJ_per_m3_K": 3.01, "heat_carriers": {"median_free_path_nm": 110, "median_speed_km_per_s": 3.8, "median_lifetime_ps": 25, "percent_of_heat_capacity_that_carries_half_the_heat": 0.64}, "frequency_below_which_heat_is_carried_cm-1": {"50%": 69, "90%": 153}, "percent_of_heat_by_frequency_cm-1": {"0 to 50": 31, "50 to 75": 21, "75 to 100": 18, "100 to 125": 14, "125 to 150": 4, "150 to 175": 2, "175 to 200": 2, "200 to 225": 2, "225 to 250": 1, "over 250": 4}, "percent_of_heat_by_branch": {"1": 35, "2": 19, "3": 27, "4": 4, "5": 3, "6": 2, "7 to 54": 9}, "modes_that_carry_the_most_heat": [{"branch": 1, "at": "q = (1/9, 0, 1/5)", "equivalent_wavevectors": 12, "frequency_cm-1": 37, "speed_km_per_s": 3.3, "lifetime_ps": 160, "percent_of_heat": 9.1}, {"branch": 3, "at": "q = (1/9, 0, 0)", "equivalent_wavevectors": 6, "frequency_cm-1": 60, "speed_km_per_s": 6.7, "lifetime_ps": 54, "percent_of_heat": 7.5}, {"branch": 1, "at": "q = (1/9, 0, 0)", "equivalent_wavevectors": 6, "frequency_cm-1": 33, "speed_km_per_s": 3.8, "lifetime_ps": 150, "percent_of_heat": 6.8}, {"branch": 3, "at": "q = (0, 0, 1/5)", "equivalent_wavevectors": 2, "frequency_cm-1": 47, "speed_km_per_s": 5.8, "lifetime_ps": 160, "percent_of_heat": 5.6}, {"branch": 3, "at": "q = (1/9, 0, 1/5)", "equivalent_wavevectors": 12, "frequency_cm-1": 83, "speed_km_per_s": 6.3, "lifetime_ps": 19, "percent_of_heat": 3.9}, {"branch": 2, "at": "q = (1/9, 0, 1/5)", "equivalent_wavevectors": 12, "frequency_cm-1": 50, "speed_km_per_s": 4.3, "lifetime_ps": 37, "percent_of_heat": 3.7}, {"branch": 2, "at": "q = (1/9, 0, 0)", "equivalent_wavevectors": 6, "frequency_cm-1": 41, "speed_km_per_s": 4.6, "lifetime_ps": 53, "percent_of_heat": 3.5}, {"branch": 1, "at": "q = (1/9, 0, 2/5)", "equivalent_wavevectors": 12, "frequency_cm-1": 61, "speed_km_per_s": 4.0, "lifetime_ps": 43, "percent_of_heat": 2.9}], "heat_capacity_weighted_anharmonic_linewidth_percent_of_frequency": 0.88, "cubic_forces_at_classical_thermal_displacements_percent_of_harmonic": 15, "four_phonon_percent_of_heat_carrying_phonons_scattering": 2, "tunnelling_percent_of_conductivity": 2}, "ground_state": {"method": "r²SCAN", "program": "dft", "energy_above_hull_meV_per_atom": 89, "magnetic_order": "ferrimagnetic"}, "notes_on_the_results": {"notes": ["Its phonons live so long that scattering by electrons, which is left out, may well dominate. So the conductivity may be several times too high, and fall too fast with temperature.", "The conductivity would be 2% higher without four-phonon scattering, and unchanged in the relaxation-time approximation.", "Our own correction for the longest sound waves, which phono3py's mesh samples poorly, gives 17% of the conductivity.", "The grains' walls are taken to scatter every phonon. The conductivity in grains includes 0.34 W/(m K) of tunnelling, which was calculated again with the walls' scattering added to the modes' widths. The values by axis within one grain include tunnelling.", "By the fitted force constants, the lowest optical mode at Γ is 136 cm⁻¹, moving the atoms mostly along c, with 84% of its kinetic energy on Ir and 11% on O; and the lowest mode of the waves that double the cell, at A, is 89 cm⁻¹, moving the atoms mostly perpendicular to c, with 52% of its kinetic energy on Ir, 22% on Ru and 21% on O. A mode can be low because its atoms are heavy, so these shares needn't show which atom is held most loosely.", "A separate calculation of its harmonic spectrum, by frozen waves, found no imaginary mode at its own wavevectors."]}, "run_times": {"this_property": ["Drawing of randomly displaced supercells: 2 s on 4 vCPUs (AMD EPYC).", "r²SCAN single point, 82 runs (spin-polarised): from 29 s (54 atoms, 30 k-points) to 4.4 min (90 atoms, 48 k-points) on 16 vCPUs, summing to 2.3 h.", "phono3py and FourPhonon, phonon Boltzmann transport with three-phonon scattering and randomly sampled four-phonon processes, after a fit of force constants to given forces (18 atoms, 405 three-phonon q-points): 3.3 min on 16 vCPUs (AMD EPYC).", "Together these used 37 vCPU-hours."]}}